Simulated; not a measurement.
{"series": "Mo on B's site in BAs, at each charge, as a scatterer of heat", "what_changes": "the charge", "about": "These values are gathered from the members' own records, and the series may have further members that aren't given here. A pair of members is compared in the methods that have both. The methods disagree on it if two put it in opposite orders, each by more than any stated margin, and it's otherwise too close to tell if one is within that margin. Signs are counted likewise. A percentage is null where the mean size is within the margin. Agreement between methods doesn't show that they're right.", "quantities": [{"quantity": "the thermal resistivity that 1e20 defects per cm³ add at 300 K, in m K/kW", "methods_and_checks": ["Each value is from VASP's force constants in that method, our T-matrix for one defect, and phono3py's Boltzmann equation, with our own sum over the three lowest branches. HSE06 and PBEsol take part of their force constants from r²SCAN, so the three aren't independent. Scattering by free carriers is left out, and for dopants that give them the measured added resistivity is typically four times r²SCAN's. For other impurities r²SCAN's is typically off by a factor of 1.6, either way. Both missed our pass mark of 1.5. Defects nearly always lower the conductivity, so the tally of signs says little here."], "members": [{"member": "a charge of +1", "r²SCAN": 8.52, "HSE06": 8.39, "PBEsol": 8.65}, {"member": "a charge of 0", "note": "It's rough in r²SCAN and HSE06, for a reason that its own record gives.", "r²SCAN": 8.03, "HSE06": 7.72}, {"member": "a charge of −1", "r²SCAN": 7.5, "HSE06": 7.33, "PBEsol": 7.44}], "agreement": {"all methods": {"on_each_member's_sign": {"agree": 3, "disagree": 0}, "on_each_pair's_order": {"agree": 3, "disagree": 0}}, "HSE06 against r²SCAN": {"on_each_member's_sign": {"agree": 3, "disagree": 0}, "on_each_pair's_order": {"agree": 3, "disagree": 0}, "mean_difference": -0.203, "mean_absolute_difference_as_percent_of_the_mean_size": 2.5, "mean_absolute_difference_in_changes_between_members_as_percent_of_their_mean_size": 17.6}, "PBEsol against r²SCAN": {"on_each_member's_sign": {"agree": 2, "disagree": 0}, "on_each_pair's_order": {"agree": 1, "disagree": 0}, "mean_difference": 0.035, "mean_absolute_difference_as_percent_of_the_mean_size": 1.2, "mean_absolute_difference_in_changes_between_members_as_percent_of_their_mean_size": 18.6}}}, {"quantity": "the fall in the conductivity, as a mean over directions, at 300 K with 1e20 defects per cm³, in per cent", "methods_and_checks": ["Each value is from VASP's force constants in that method, our T-matrix for one defect, and phono3py's Boltzmann equation, with our own sum over the three lowest branches. HSE06 and PBEsol take part of their force constants from r²SCAN, so the three aren't independent. Scattering by free carriers is left out, and for dopants that give them the measured added resistivity is typically four times r²SCAN's. For other impurities r²SCAN's is typically off by a factor of 1.6, either way. Both missed our pass mark of 1.5. Defects nearly always lower the conductivity, so the tally of signs says little here."], "members": [{"member": "a charge of +1", "r²SCAN": 92.5, "HSE06": 93.1, "PBEsol": 91.5}, {"member": "a charge of 0", "note": "It's rough in r²SCAN and HSE06, for a reason that its own record gives.", "r²SCAN": 92.1, "HSE06": 92.6}, {"member": "a charge of −1", "r²SCAN": 91.6, "HSE06": 92.2, "PBEsol": 90.3}], "agreement": {"margin": 1.0, "all methods": {"on_each_member's_sign": {"agree": 3, "disagree": 0}, "on_each_pair's_order": {"agree": 0, "disagree": 0, "too_close_to_tell": 3}}, "HSE06 against r²SCAN": {"on_each_member's_sign": {"agree": 3, "disagree": 0}, "on_each_pair's_order": {"agree": 0, "disagree": 0, "too_close_to_tell": 3}, "mean_difference": 0.567, "mean_absolute_difference_as_percent_of_the_mean_size": 0.6, "mean_absolute_difference_in_changes_between_members_as_percent_of_their_mean_size": null}, "PBEsol against r²SCAN": {"on_each_member's_sign": {"agree": 2, "disagree": 0}, "on_each_pair's_order": {"agree": 0, "disagree": 0, "too_close_to_tell": 1}, "mean_difference": -1.15, "mean_absolute_difference_as_percent_of_the_mean_size": 1.2, "mean_absolute_difference_in_changes_between_members_as_percent_of_their_mean_size": null}}}, {"quantity": "the guest's mean stiffness against being moved alone, as a change in per cent from that of the atom that it replaces", "methods_and_checks": ["Each value is from VASP's force constants in that method, our T-matrix for one defect, and phono3py's Boltzmann equation, with our own sum over the three lowest branches. HSE06 and PBEsol take part of their force constants from r²SCAN, so the three aren't independent. Scattering by free carriers is left out, and for dopants that give them the measured added resistivity is typically four times r²SCAN's. For other impurities r²SCAN's is typically off by a factor of 1.6, either way. Both missed our pass mark of 1.5."], "members": [{"member": "a charge of +1", "r²SCAN": 23.0, "HSE06": 14.0, "PBEsol": 19.0}, {"member": "a charge of 0", "note": "It's rough in r²SCAN and HSE06, for a reason that its own record gives.", "r²SCAN": 40.0, "HSE06": 33.0}, {"member": "a charge of −1", "r²SCAN": 61.0, "HSE06": 52.0, "PBEsol": 54.0}], "agreement": {"margin": 2.0, "all methods": {"on_each_member's_sign": {"agree": 3, "disagree": 0}, "on_each_pair's_order": {"agree": 3, "disagree": 0}}, "HSE06 against r²SCAN": {"on_each_member's_sign": {"agree": 3, "disagree": 0}, "on_each_pair's_order": {"agree": 3, "disagree": 0}, "mean_difference": -8.33, "mean_absolute_difference_as_percent_of_the_mean_size": 20.2, "mean_absolute_difference_in_changes_between_members_as_percent_of_their_mean_size": 5.3}, "PBEsol against r²SCAN": {"on_each_member's_sign": {"agree": 2, "disagree": 0}, "on_each_pair's_order": {"agree": 1, "disagree": 0}, "mean_difference": -5.5, "mean_absolute_difference_as_percent_of_the_mean_size": 13.1, "mean_absolute_difference_in_changes_between_members_as_percent_of_their_mean_size": 7.9}}}]}